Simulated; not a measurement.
{"formula": "Zr3Ti2Au3", "space_group": "P6_3/mcm", "property": "magnetic moments under pressure", "method": {"name": "r²SCAN, from cells of slightly less and more volume with the shape and atoms relaxed, at 0 K", "program": "dft", "known_error": "In our tests of r²SCAN on three strongly magnetic metals, the net moment's fall with pressure was within 12% of the measured one in two of them, but three times too small in YFe₂, and in 29 crystals whose d ln m/d ln V was 1 or more, another meta-GGA found no magnetic order in half, and typically differed by a factor of two in the rest."}, "notes": ["The values leave out spin–orbit coupling."], "caution": "The crystal's structure or ground state is in some doubt; see the notes after the results.", "values": {"log_moment_slope_with_log_volume": 0.33, "hydrostatic_bulk_modulus_GPa": 139}, "structure": {"cell": {"a": 8.332, "c": 5.126}, "sites": [["Zr", "6g", 0.2479, 0, 0.25], ["Ti", "4d", "1/3", "2/3", 0], ["Au", "6g", 0.5967, 0, 0.25]], "relaxed_in": "r²SCAN", "starting_structure": "a guess, made by putting other elements into another crystal's structure, and relaxing or resizing it with learned potentials"}, "ground_state": {"method": "r²SCAN", "program": "dft", "energy_above_hull_meV_per_atom": 12, "magnetic_order": "ferromagnetic"}, "notes_on_the_results": {"notes": ["With 2% less and more volume (steps of 0.02 in ln V), and the shape and atoms relaxed, in the same magnetic order, the pressure changes by +2.89 and −2.65 GPa, which is a bulk modulus of 139 GPa. Each 1% of volume changes a by 0.32% and c by 0.35%.", "The integral of the spin density's size, which is 0.25 μB per atom, changes by −0.62% when squeezed and by +0.71% when stretched, so d ln m/d ln V is 0.33. The net moment changes by −0.007 and +0.009 μB per formula unit.", "The remaining notes are on the crystal's structure and ground state.", "DFT often gives a metal weak moments that the real one lacks, so this one's may not be real."]}, "run_times": {"this_property": ["r²SCAN relaxation in a fixed cell, 5 runs (16 atoms, 360 k-points, spin-polarised): from 15 s (1 step) to 87 s (3 steps) on 16 vCPUs, summing to 4.2 min."]}}